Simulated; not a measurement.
{"series": "Permittivity and gap: perovskite SrHfO₃ with 1 Y for Hf and 1 M for Hf in 8 formula units, in the lowest arrangement found, stress-free", "what_changes": "M", "about": "These values are gathered from the members' own records, and the series may have further members that aren't given here. A pair of members is compared in the methods that have both. The methods disagree on it if two put it in opposite orders, each by more than any stated margin, and it's otherwise too close to tell if one is within that margin. Signs are counted likewise. A percentage is null where the mean size is within the margin. Agreement between methods doesn't show that they're right.", "quantities": [{"quantity": "1000 over the mean static permittivity", "methods_and_checks": ["DFT in VASP at 0 K, in small ordered cells, from structures that the learned potential PET-MAD proposed. Each functional has its own relaxations. A ferroelectric cell's permittivity is that of one frozen domain. So a dopant or strain that makes it more polar can lower it here, and yet raise it at room temperature, by bringing the Curie point nearer. No such permittivity has a check against measurements. Of the checks against measurements that bear on such cells, r²SCAN+rVV10 passed 2 and missed 1, as the members' records say. It missed the check of changes with doping and alloying. A doped cell is one arrangement in one shape of cell, either of which can decide the sign of a change."], "members": [{"member": "Nb", "note": "As the cell repeats, its added Nb and Y atoms form endless rows of sites under 4 Å apart.", "r²SCAN+rVV10": 25.7, "PBEsol": 23.0, "LDA": 27.4}, {"member": "Ta", "note": "As the cell repeats, its added Ta and Y atoms form endless rows of sites under 4 Å apart.", "r²SCAN+rVV10": 30.4, "PBEsol": 27.5, "LDA": 30.5}], "agreement": {"margin": 0.4, "all methods": {"on_each_member's_sign": {"agree": 2, "disagree": 0}, "on_each_pair's_order": {"agree": 1, "disagree": 0}}, "PBEsol against r²SCAN+rVV10": {"on_each_member's_sign": {"agree": 2, "disagree": 0}, "on_each_pair's_order": {"agree": 1, "disagree": 0}, "mean_difference": -2.8, "mean_absolute_difference_as_percent_of_the_mean_size": 10.0, "mean_absolute_difference_in_changes_between_members_as_percent_of_their_mean_size": 4.3}, "LDA against r²SCAN+rVV10": {"on_each_member's_sign": {"agree": 2, "disagree": 0}, "on_each_pair's_order": {"agree": 1, "disagree": 0}, "mean_difference": 0.9, "mean_absolute_difference_as_percent_of_the_mean_size": 3.2, "mean_absolute_difference_in_changes_between_members_as_percent_of_their_mean_size": 34.0}}}, {"quantity": "the permittivity between fields of ±1 MV/cm along the most polarisable axis", "methods_and_checks": ["DFT in VASP at 0 K, in small ordered cells, from structures that the learned potential PET-MAD proposed. Each functional has its own relaxations. For such cells it has no check against measurements. A doped cell is one arrangement in one shape of cell, either of which can decide the sign of a change."], "members": [{"member": "Nb", "note": "As the cell repeats, its added Nb and Y atoms form endless rows of sites under 4 Å apart.", "r²SCAN+rVV10": 44.2, "PBEsol": 49.7, "LDA": 41.7}, {"member": "Ta", "note": "As the cell repeats, its added Ta and Y atoms form endless rows of sites under 4 Å apart.", "r²SCAN+rVV10": 36.3, "PBEsol": 40.9, "LDA": 36.8}], "agreement": {"margin": 1.3, "all methods": {"on_each_member's_sign": {"agree": 2, "disagree": 0}, "on_each_pair's_order": {"agree": 1, "disagree": 0}}, "PBEsol against r²SCAN+rVV10": {"on_each_member's_sign": {"agree": 2, "disagree": 0}, "on_each_pair's_order": {"agree": 1, "disagree": 0}, "mean_difference": 5.05, "mean_absolute_difference_as_percent_of_the_mean_size": 12.5, "mean_absolute_difference_in_changes_between_members_as_percent_of_their_mean_size": 11.4}, "LDA against r²SCAN+rVV10": {"on_each_member's_sign": {"agree": 2, "disagree": 0}, "on_each_pair's_order": {"agree": 1, "disagree": 0}, "mean_difference": -1.0, "mean_absolute_difference_as_percent_of_the_mean_size": 3.7, "mean_absolute_difference_in_changes_between_members_as_percent_of_their_mean_size": 38.0}}}, {"quantity": "the gap, in eV", "methods_and_checks": ["DFT in VASP at 0 K, in small ordered cells, from structures that the learned potential PET-MAD proposed. Each functional has its own relaxations, but for the hybrids and any G₀W₀, which are on the r²SCAN+rVV10 structures. Of the checks against measurements that bear on such cells, HSE06 passed 1 and missed none, as the members' records say. A doped cell is one arrangement in one shape of cell, either of which can decide the sign of a change."], "members": [{"member": "Nb", "note": "As the cell repeats, its added Nb and Y atoms form endless rows of sites under 4 Å apart.", "r²SCAN+rVV10": 3.36, "PBEsol": 2.91, "LDA": 2.88, "HSE06": 4.46, "dielectric-dependent hybrid": 4.95}, {"member": "Ta", "note": "As the cell repeats, its added Ta and Y atoms form endless rows of sites under 4 Å apart.", "r²SCAN+rVV10": 3.82, "PBEsol": 3.31, "LDA": 3.24, "HSE06": 4.92, "dielectric-dependent hybrid": 5.44}], "agreement": {"margin": 0.02, "all methods": {"on_each_member's_sign": {"agree": 2, "disagree": 0}, "on_each_pair's_order": {"agree": 1, "disagree": 0}}, "PBEsol against r²SCAN+rVV10": {"on_each_member's_sign": {"agree": 2, "disagree": 0}, "on_each_pair's_order": {"agree": 1, "disagree": 0}, "mean_difference": -0.48, "mean_absolute_difference_as_percent_of_the_mean_size": 13.4, "mean_absolute_difference_in_changes_between_members_as_percent_of_their_mean_size": 13.0}, "LDA against r²SCAN+rVV10": {"on_each_member's_sign": {"agree": 2, "disagree": 0}, "on_each_pair's_order": {"agree": 1, "disagree": 0}, "mean_difference": -0.53, "mean_absolute_difference_as_percent_of_the_mean_size": 14.8, "mean_absolute_difference_in_changes_between_members_as_percent_of_their_mean_size": 21.7}, "HSE06 against r²SCAN+rVV10": {"on_each_member's_sign": {"agree": 2, "disagree": 0}, "on_each_pair's_order": {"agree": 1, "disagree": 0}, "mean_difference": 1.1, "mean_absolute_difference_as_percent_of_the_mean_size": 30.6, "mean_absolute_difference_in_changes_between_members_as_percent_of_their_mean_size": 0.0}, "dielectric-dependent hybrid against r²SCAN+rVV10": {"on_each_member's_sign": {"agree": 2, "disagree": 0}, "on_each_pair's_order": {"agree": 1, "disagree": 0}, "mean_difference": 1.61, "mean_absolute_difference_as_percent_of_the_mean_size": 44.7, "mean_absolute_difference_in_changes_between_members_as_percent_of_their_mean_size": 6.5}}}]}